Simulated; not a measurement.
{"material": "amorphous SiO₂/largely crystalline HfO₂ with an oxide layer of 75% Al and 25% Lu", "family": "dipole layers between amorphous silica and largely crystalline hafnia", "design": {"dopant": "Al", "codopant": "Lu", "share": 25}, "added_cations_1e14_per_cm2": {"Al": 5.44, "Lu": 1.81}, "method": "Learned potentials made this structure. NEP89 quenched the two films, and PET-MAD relaxed them, and then, with every mass set to 25 u, melted the middle of the stack at 5000 K, held it at 3200 K for 4.5 ps, cooled it to 1400 K in 9 ps and then to 100 K, and relaxed it. r²SCAN at 500 eV (PAW, Γ point, dipole correction) then relaxed it for up to 12 steps, towards 0.12 eV/Å. Atoms tagged 0 stayed where the potentials put them, and those tagged 2 moved as one body. The undoped stacks' and crystalline oxides' values were calculated beforehand in the DFT code, with the same PAW files. A threshold shift is the vacuum step of a blank, which is the same stack with a layer of HfO₂, less this stack's.", "check_against_measurements": "This method missed its check: for six elements, differences between mean shifts were 0.32 V off, where 0.25 was allowed and predicting no change gives 0.44. That supports a large change's direction, and not its size. The other quantities are unchecked. Measured with Al alone, in other stacks: +40 mV for each 10¹⁴/cm² (Suarez-Segovia et al., IEEE Electron Device Letters), and +0.12 V for 0.56 nm of its oxide (Zheng et al., IEEE Transactions on Electron Devices, 2022). No measured shift was compared for Lu.", "limits": "There is no silicon channel, gate metal or fixed charge, and the layer was put at the interface by hand. The potentials have no explicit long-range electrostatics. PET-MAD's energies favour large dipoles more than r²SCAN's do, so it probably exaggerates differences between layers. The slab's free faces can set its gap. The melt's height is fixed by an assumed volume for each oxide, which the added thickness mostly repeats.", "note": "This is one small glass. Its step scatters from glass to glass by 0.6 to 1.2 V, depending on the layer, so only the mean of many is a prediction. A state's shares are as the DFT code divides it among the atoms, and another division would give other shares.", "zero_of_the_shifts": "The blank only adds HfO₂ to HfO₂, which should shift nothing, yet its vacuum step lies 0.26 ± 0.05 V from that of the stack with no layer, for an unknown cause. So the zero of these shifts is unsure by about that much, and those from the blank were mostly more negative than the measured ones. This layer's mean shift is negative from the blank and positive from the stack with no layer, so the calculation doesn't show which way it moves a threshold.", "threshold_shift_of_all_cells_V": {"mean": -0.041, "standard_error": 0.077, "cells": 127, "mean_from_the_stack_with_no_layer": 0.223}, "r2SCAN": {"vacuum_step_hafnia_less_silica_eV": -1.2, "slab_gap_eV": 3.988, "highest_filled_state_shares": {"O": 0.96, "Si": 0.0, "Hf": 0.04, "Al": 0.0, "Lu": 0.0}, "lowest_empty_state_shares": {"O": 0.52, "Si": 0.03, "Hf": 0.3, "Al": 0.06, "Lu": 0.09}, "threshold_shift_V": -0.658, "largest_force_left_eV_per_angstrom": 0.071, "dopants": {"Al": {"effective_coordination_number": 4.08, "oxygen_bond_angstrom": 1.777, "share_of_its_oxygens_on_Si": 0.32, "share_of_its_oxygens_on_Hf": 0.58}, "Lu": {"effective_coordination_number": 4.32, "oxygen_bond_angstrom": 2.175, "share_of_its_oxygens_on_Si": 0.22, "share_of_its_oxygens_on_Hf": 0.67}}, "Si_O_Si_bridges": 43, "oxygens_on_one_Si": 10, "O_O_bonds": 0}, "structure_from_the_learned_potentials": {"cell_angstrom": [10.5, 10.5, 29.0], "elements": "O O Si O Si O O O O O Si Si O O O O O O O Si O O Si O O O O O Si O O O O Si O Si O Si O O Si O O O Si O O O Si O Si Si Si Si Si O O O O O O O O O Si Si Si Si O Si O Si Hf O O O Hf Hf O O O O O O Hf Hf O O O O O O O O O O O O O O O Hf Hf O O Hf Hf O O Hf Hf O O O Hf O O Hf Hf Hf O Hf O O O O O Hf O O Hf Hf O Hf O O O O Hf Hf O O Hf Hf Al O Al O Lu O O O Al O O Al O O Lu O O O Al Al", "tags": "00010011011110000011101100110101000001010110010010111111110011111000000011221221212122212111122122222211211112222122112211212112221121111212111211111111111111111111", "positions_angstrom": [[3.497, 2.172, 6.5], [4.709, 10.22, 8.827], [0.591, 2.062, 8.862], [7.395, 2.577, 9.482], [2.102, 1.363, 6.51], [1.678, 7.81, 5.402], [0.764, 2.222, 10.455], [3.848, 4.216, 13.043], [9.574, 1.588, 8.518], [8.7, 0.598, 10.8], [6.933, 4.021, 10.026], [0.388, 6.044, 11.966], [5.698, 4.201, 11.077], [1.025, 2.388, 5.845], [9.637, 4.157, 6.593], [4.038, 8.484, 6.054], [7.383, 0.137, 8.469], [5.687, 0.768, 6.66], [5.412, 7.752, 10.631], [4.701, 5.105, 12.017], [1.314, 7.139, 12.636], [10.448, 8.305, 9.135], [4.453, 1.039, 9.706], [10.082, 6.396, 10.622], [1.365, 6.654, 7.783], [8.922, 6.267, 8.214], [7.927, 7.971, 9.963], [2.465, 7.898, 10.023], [2.509, 8.99, 6.16], [6.52, 9.538, 11.909], [2.26, 10.498, 5.635], [3.028, 0.974, 10.461], [4.19, 7.248, 8.431], [8.236, 1.189, 9.337], [9.948, 6.637, 5.868], [6.011, 10.142, 7.802], [7.526, 5.428, 6.174], [3.98, 7.213, 10.034], [5.747, 3.474, 6.575], [4.212, 8.428, 13.754], [4.978, 2.168, 7.115], [6.783, 4.572, 17.491], [1.212, 4.655, 11.629], [4.911, 2.234, 8.758], [9.001, 5.64, 6.722], [8.197, 4.425, 11.03], [5.216, 6.1, 6.535], [1.629, 1.094, 8.059], [0.853, 3.12, 11.784], [0.963, 3.523, 8.222], [5.305, 7.325, 14.166], [9.29, 7.219, 9.483], [6.904, 8.082, 11.242], [2.542, 0.817, 11.996], [8.74, 4.206, 12.558], [3.77, 5.856, 10.894], [5.464, 6.234, 12.942], [1.258, 10.443, 12.319], [6.573, 4.87, 8.628], [2.074, 9.091, 7.713], [6.493, 1.23, 13.231], [5.551, 1.213, 10.848], [9.899, 2.907, 12.541], [3.17, 1.6, 14.944], [5.712, 0.387, 12.174], [6.244, 4.941, 7.021], [4.938, 7.596, 7.063], [1.471, 7.997, 8.708], [6.199, 8.6, 7.335], [1.042, 6.544, 6.184], [1.518, 5.007, 5.9], [0.704, 3.779, 6.62], [8.49, 7.591, 14.336], [0.04, 5.426, 17.332], [6.262, 6.444, 21.782], [9.762, 3.921, 21.592], [6.406, 3.98, 19.305], [8.011, 5.328, 22.074], [8.007, 9.207, 23.528], [10.121, 3.322, 18.728], [6.261, 3.919, 21.591], [4.636, 4.92, 19.832], [2.761, 6.443, 21.784], [2.199, 9.699, 14.871], [4.51, 5.329, 22.074], [1.01, 0.081, 22.06], [8.014, 6.768, 23.594], [6.556, 2.291, 15.899], [9.76, 1.2, 21.774], [4.47, 0.013, 19.909], [7.791, 7.425, 12.418], [9.457, 7.448, 18.809], [1.773, 8.795, 18.254], [4.508, 9.208, 23.532], [4.511, 6.768, 23.598], [7.615, 2.324, 19.597], [6.258, 9.172, 21.579], [4.509, 3.954, 23.544], [9.761, 6.446, 21.772], [4.509, 1.513, 23.589], [9.761, 9.174, 21.577], [6.262, 7.918, 23.165], [3.066, 5.687, 15.851], [1.724, 4.144, 15.147], [2.761, 9.169, 21.578], [7.613, 4.201, 15.717], [9.732, 5.477, 19.215], [5.316, 2.241, 18.46], [7.92, 5.184, 19.948], [1.01, 5.329, 22.073], [9.761, 7.916, 23.16], [1.012, 3.955, 23.545], [1.01, 1.512, 23.591], [8.209, 10.43, 19.944], [2.761, 7.918, 23.165], [2.76, 1.195, 21.773], [4.016, 0.309, 12.72], [2.762, 4.667, 19.248], [9.761, 2.662, 23.172], [6.26, 2.661, 23.171], [9.198, 3.065, 16.152], [8.532, 9.174, 18.136], [8.009, 3.954, 23.547], [10.065, 8.839, 13.755], [2.759, 3.919, 21.589], [4.762, 6.502, 15.445], [0.908, 0.603, 19.861], [4.509, 0.079, 22.059], [1.006, 6.767, 23.595], [6.26, 1.196, 21.776], [4.638, 2.042, 16.548], [9.57, 1.619, 19.572], [8.01, 1.512, 23.593], [2.571, 10.251, 19.143], [8.54, 0.573, 14.792], [1.073, 5.459, 19.974], [6.68, 9.81, 17.946], [1.009, 9.207, 23.531], [0.633, 3.573, 16.829], [8.01, 0.082, 22.059], [3.078, 0.642, 17.377], [1.672, 7.119, 15.319], [6.299, 0.636, 19.358], [2.76, 2.661, 23.169], [1.287, 8.291, 13.969], [0.626, 1.502, 16.07], [6.788, 0.885, 14.875], [2.293, 3.27, 17.965], [9.603, 0.25, 12.64], [9.29, 0.591, 17.765], [4.144, 3.793, 15.73], [2.789, 5.976, 17.739], [2.068, 0.606, 15.922], [8.418, 5.958, 15.391], [6.635, 8.132, 14.654], [3.937, 10.006, 14.402], [2.092, 2.345, 12.622], [5.223, 0.193, 15.424], [0.563, 7.523, 17.134], [9.688, 5.502, 12.981], [9.268, 8.56, 16.383], [7.672, 3.881, 13.682], [3.04, 3.247, 14.243], [9.392, 1.281, 16.136]]}, "structure_after_r2SCAN": {"cell_angstrom": [10.5, 10.5, 29.0], "elements": "O O Si O Si O O O O O Si Si O O O O O O O Si O O Si O O O O O Si O O O O Si O Si O Si O O Si O O O Si O O O Si O Si Si Si Si Si O O O O O O O O O Si Si Si Si O Si O Si Hf O O O Hf Hf O O O O O O Hf Hf O O O O O O O O O O O O O O O Hf Hf O O Hf Hf O O Hf Hf O O O Hf O O Hf Hf Hf O Hf O O O O O Hf O O Hf Hf O Hf O O O O Hf Hf O O Hf Hf Al O Al O Lu O O O Al O O Al O O Lu O O O Al Al", "tags": "00010011011110000011101100110101000001010110010010111111110011111000000011221221212122212111122122222211211112222122112211212112221121111212111211111111111111111111", "positions_angstrom": [[3.497, 2.172, 6.5], [4.709, 10.22, 8.827], [0.591, 2.062, 8.862], [7.373, 2.551, 9.461], [2.102, 1.363, 6.51], [1.678, 7.81, 5.402], [0.716, 2.156, 10.446], [3.725, 4.03, 12.938], [9.574, 1.588, 8.518], [8.654, 0.558, 10.779], [6.887, 3.98, 9.998], [0.282, 5.927, 11.936], [5.618, 4.065, 11.005], [1.025, 2.388, 5.845], [9.637, 4.157, 6.593], [4.038, 8.484, 6.054], [7.383, 0.137, 8.469], [5.687, 0.768, 6.66], [5.358, 7.719, 10.654], [4.621, 4.939, 11.96], [1.304, 6.957, 12.559], [10.448, 8.305, 9.135], [4.41, 1.039, 9.688], [10.007, 6.362, 10.61], [1.365, 6.654, 7.783], [8.922, 6.267, 8.214], [7.912, 7.99, 9.962], [2.457, 7.877, 10.023], [2.509, 8.99, 6.16], [6.504, 9.528, 11.894], [2.26, 10.498, 5.635], [2.96, 0.942, 10.391], [4.19, 7.248, 8.431], [8.236, 1.189, 9.337], [9.948, 6.637, 5.868], [6.011, 10.142, 7.802], [7.526, 5.428, 6.174], [3.95, 7.162, 10.029], [5.747, 3.474, 6.575], [4.145, 8.153, 13.572], [4.978, 2.168, 7.115], [6.482, 4.183, 17.347], [1.087, 4.539, 11.604], [4.911, 2.234, 8.758], [9.001, 5.64, 6.722], [8.131, 4.414, 10.994], [5.216, 6.1, 6.535], [1.629, 1.094, 8.059], [0.736, 3.008, 11.79], [0.963, 3.523, 8.222], [5.199, 7.075, 14.125], [9.27, 7.228, 9.472], [6.853, 8.053, 11.219], [2.393, 0.682, 11.88], [8.626, 4.101, 12.515], [3.744, 5.78, 10.85], [5.437, 5.966, 12.942], [1.082, 10.341, 12.154], [6.573, 4.87, 8.628], [2.074, 9.091, 7.713], [6.121, 1.132, 13.333], [5.463, 1.194, 10.871], [9.786, 2.844, 12.523], [2.949, 1.35, 14.828], [5.552, 0.296, 12.152], [6.244, 4.941, 7.021], [4.938, 7.596, 7.063], [1.471, 7.997, 8.708], [6.199, 8.6, 7.335], [1.042, 6.544, 6.184], [1.518, 5.007, 5.9], [0.704, 3.779, 6.62], [8.362, 7.279, 14.34], [-0.235, 5.014, 17.14], [5.954, 5.871, 21.576], [9.454, 3.348, 21.386], [6.099, 3.501, 19.124], [7.704, 4.756, 21.868], [7.699, 8.635, 23.322], [9.87, 2.866, 18.502], [5.954, 3.347, 21.384], [4.335, 4.437, 19.658], [2.453, 5.871, 21.577], [2.044, 9.395, 14.696], [4.203, 4.757, 21.868], [0.702, -0.492, 21.854], [7.707, 6.196, 23.388], [6.355, 1.87, 15.902], [9.453, 0.628, 21.568], [4.204, -0.49, 19.71], [7.674, 7.344, 12.392], [9.17, 7.004, 18.625], [1.566, 8.392, 18.113], [4.201, 8.636, 23.325], [4.203, 6.195, 23.391], [7.33, 1.842, 19.394], [5.95, 8.599, 21.372], [4.202, 3.382, 23.337], [9.454, 5.874, 21.566], [4.201, 0.94, 23.382], [9.454, 8.602, 21.37], [5.954, 7.346, 22.958], [2.895, 5.384, 15.748], [1.56, 3.864, 14.998], [2.453, 8.597, 21.371], [7.313, 3.835, 15.566], [9.42, 5.021, 19.006], [4.993, 1.8, 18.349], [7.637, 4.67, 19.762], [0.702, 4.756, 21.866], [9.454, 7.344, 22.953], [0.704, 3.382, 23.338], [0.703, 0.94, 23.384], [7.928, 9.937, 19.737], [2.453, 7.345, 22.959], [2.452, 0.623, 21.566], [3.831, 0.068, 12.592], [2.467, 4.237, 19.063], [9.453, 2.09, 22.966], [5.953, 2.089, 22.964], [8.938, 2.719, 15.952], [8.263, 8.761, 17.964], [7.702, 3.382, 23.34], [9.954, 8.528, 13.673], [2.451, 3.347, 21.383], [4.546, 6.301, 15.385], [0.602, 0.158, 19.665], [4.201, -0.493, 21.852], [0.698, 6.195, 23.388], [5.953, 0.623, 21.57], [4.38, 1.706, 16.419], [9.298, 1.2, 19.4], [7.703, 0.94, 23.386], [2.31, 9.885, 18.957], [8.28, 0.177, 14.658], [0.748, 4.953, 19.778], [6.434, 9.402, 17.71], [0.702, 8.635, 23.324], [0.388, 3.207, 16.589], [7.703, -0.49, 21.853], [2.795, 0.29, 17.213], [1.476, 6.8, 15.247], [6.016, 0.175, 19.168], [2.453, 2.089, 22.962], [1.138, 7.988, 13.94], [0.359, 1.139, 15.823], [6.535, 0.471, 14.856], [2.06, 2.882, 17.728], [9.455, -0.104, 12.575], [9.04, 0.181, 17.581], [4.018, 3.51, 15.586], [2.502, 5.616, 17.623], [1.844, 0.303, 15.733], [8.118, 5.609, 15.33], [6.513, 7.873, 14.664], [3.759, 9.682, 14.232], [1.971, 2.191, 12.586], [4.943, -0.166, 15.362], [0.359, 7.093, 17.066], [9.555, 5.426, 12.973], [9.109, 8.162, 16.224], [7.493, 3.676, 13.532], [2.914, 3.005, 14.11], [9.126, 0.933, 15.982]]}, "run_times": ["melt and quench of 2 cells with the learned potential PET-MAD, 64 runs (164 atoms): 2,126 to 6,002 s each on 4 vCPUs (AMD EPYC, Intel Xeon).", "r²SCAN relaxation, 128 runs (164 atoms): 113 to 1,000 s each on 16 vCPUs (AMD EPYC, Intel Xeon).", "HSE06 single point, 4 runs (164 atoms): 379 to 558 s each on 16 vCPUs (AMD EPYC)."]}